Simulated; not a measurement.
{"formula": "GdNi2O4", "space_group": "C2/c", "property": "effective masses", "method": {"name": "r²SCAN+U without spin–orbit coupling or phonons, as the bare bands' conductivity masses, averaged over each edge's carriers at 300 K", "program": "The DFT code and BoltzTraP2 26.3.1"}, "notes": ["A carrier's mass is the harmonic mean over directions.", "The distance to the next band is the least at one k-point, among the states within 0.1 eV of the edge.", "Spin–orbit coupling on its heavy atoms can change the masses markedly.", "The moments are held in their order, which a real crystal may have lost at 300 K. Another order, even of nearly the same energy, can halve or double a heavy mass.", "These masses can depend strongly on the U, and with the same U two codes differed by a quarter in one of our tests. Real carriers in such a crystal may hop as small polarons, which are left out.", "Coordinates of k are in the reciprocal axes of the conventional cell.", "The remaining notes are on the crystal's structure and ground state.", "In our tests on oxides, the gap in r²SCAN with a U missed measured ones by 0.5 eV on average, and was about as often too wide as too narrow.", "r²SCAN+U can choose the wrong magnetic order, or give one to a crystal that really has none.", "With a U, an order of the d orbitals can distort a crystal far more than it really does."], "caution": "Some of these results are doubtful; see the notes after them.", "structure": {"cell": {"a": 7.392, "b": 9.71, "c": 5.692, "beta": 130.28}, "sites": [["Gd", "4e", 0, 0.372, 0.25], ["Ni", "4a", 0, 0, 0], ["Ni", "4c", 0.25, 0.25, 0], ["O", "8f", 0.109, 0.1813, 0.5893], ["O", "8f", 0.2043, 0.4356, 0.7901]], "relaxed_in": "r²SCAN+U (U = 2.4 eV on Ni)", "starting_structure": "a guess, made by putting other elements into another crystal's structure, and relaxing or resizing it with learned potentials"}, "values": {"electron_mass_mₑ": 11, "electron_masses_by_direction_mₑ": {"at 12° from the normal to the bc plane": 5.7, "along b": 16, "at 12° from c": 26}, "electron_density_of_states_mass_mₑ": 14, "effective_density_of_conduction_states_at_300_K_per_cm3": 1.3e+21, "conduction_bottom_at": "near k = (0.66, 0.42, −0.48)", "distance_to_the_next_conduction_band_of_its_spin_eV": 0.15, "hole_mass_mₑ": 9.2, "hole_masses_by_direction_mₑ": {"along b": 6.5, "at 3° from the normal to the ab plane": 8.6, "at 3° from a": 18}, "hole_density_of_states_mass_mₑ": 13, "effective_density_of_valence_states_at_300_K_per_cm3": 1.1e+21, "valence_top_at": "near k = (0.45, 0.77, −0.22)", "distance_to_the_next_valence_band_of_its_spin_eV": 0.46}, "ground_state": {"method": "r²SCAN+U", "program": "dft", "energy_above_hull_meV_per_atom": 118, "magnetic_order": "antiferromagnetic"}, "notes_on_the_results": {"notes": ["The conduction band comes within 0.02 eV of its bottom at a point near k = (0.67, 0.39, −0.5) too.", "HSE06 puts the valence top at zone-boundary point k = (0, 1, 0), so the holes' masses may differ from these.", "The gap of these bands, 1.26 eV, is well under HSE06's, 2.32, but HSE06 can overstate the gaps of such compounds, so either may be the nearer.", "The remaining notes are on the crystal's structure and ground state.", "The crystal's relaxation began in space group I4_1/a with 14 atoms in the primitive cell, and didn't keep that symmetry."], "on_the_method": {"known_error": "We have no test on magnets or on bands as narrow as its electrons' and holes', whose masses depend strongly on the functional and the U, and whose real carriers often hop as small polarons."}}, "run_times": {"this_property": ["r²SCAN+U single point with band energies, 5 runs (14 atoms, 288 k-points, spin-polarised): from 38 s (bands at 2 k-points) to 80 s (bands at 320 k-points) on 16 vCPUs (AMD EPYC), summing to 5.4 min.", "BoltzTraP2, band interpolation and Boltzmann transport (14 atoms, 6 bands, 445 irreducible k-points): 9 s on 4 vCPUs (AMD EPYC).", "Together these used 87 vCPU-minutes."]}}